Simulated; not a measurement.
{"formula": "CoO2H", "space_group": "R-3m", "property": "Seebeck coefficient against doping and temperature", "of": {"carriers": "holes"}, "method": {"name": "Boltzmann equation at a constant relaxation time, on r²SCAN+U's bands with spin–orbit coupling", "program": "The DFT code and BoltzTraP2 26.3.1", "known_error": "In our only tests with gaps over 1 eV in r²SCAN, on three oxides and TiCoSb, whose gaps reach 2.2 eV, it fell short of all 14 measured coefficients, typically by a third."}, "notes": ["BoltzTraP2 interpolated the bands from 307 k-points that symmetry leaves distinct, and misses further points near the edges by about 1 meV.", "Each mass is that of one parabolic band with as many holes and the same conductivity or Seebeck coefficient.", "The values without an axis are for grains of all orientations side by side.", "While one sign of carrier conducts, the coefficient depends on how the relaxation time changes with energy, and not on its length. The second set of values has scattering in proportion to the density of states, which in doped crystals missed measurements by more, nearly always falling short, and sometimes had the wrong sign.", "Doping only moves the Fermi level in the static crystal's bands, which is crude at 10²¹ per cm³. Phonon drag and polarons are left out, and whether the crystal can be so doped or so heated isn't calculated.", "The remaining notes are on the crystal's structure and ground state.", "A real form can lie above another if it is made at high pressure or temperature. DFT can also misrank two forms, as r²SCAN puts rutile above anatase, and hcp Co above bcc.", "In a compound of low-spin Fe, Co or Ni without moments, the gap in r²SCAN+U can be too wide as well as too narrow."], "caution": "Some of these results are doubtful; see the notes after them.", "values": {"net_doping_per_cm3": [1e+18, 1e+19, 1e+20, 1e+21], "seebeck_coefficient_microvolt_per_K": {"300 K": [751, 553, 355, 158], "600 K": [814, 616, 418, 221], "900 K": [859, 661, 462, 266]}, "seebeck_coefficient_with_scattering_by_density_of_states_microvolt_per_K": {"300 K": [743, 544, 347, 153], "600 K": [800, 602, 404, 205], "900 K": [830, 632, 434, 235]}, "seebeck_coefficient_by_axis_microvolt_per_K": {"a": {"300 K": [750, 551, 353, 156], "600 K": [813, 614, 416, 220], "900 K": [860, 661, 463, 267]}, "c": {"300 K": [754, 556, 358, 162], "600 K": [817, 619, 420, 223], "900 K": [858, 659, 461, 264]}}, "conductivity_over_relaxation_time_1e18_per_ohm_m_s": {"300 K": [0.0098, 0.098, 0.98, 9.6], "600 K": [0.0093, 0.093, 0.93, 9.2], "900 K": [0.0089, 0.089, 0.89, 8.8]}, "conductivity_over_relaxation_time_by_axis_1e18_per_ohm_m_s": {"a": {"300 K": [0.0094, 0.094, 0.94, 9.2], "600 K": [0.0089, 0.089, 0.89, 8.7], "900 K": [0.0084, 0.084, 0.84, 8.3]}, "c": {"300 K": [0.01, 0.1, 1.0, 10], "600 K": [0.01, 0.1, 1.0, 10], "900 K": [0.0098, 0.098, 0.98, 9.7]}}, "fermi_level_below_the_valence_band_top_eV": {"300 K": [-0.17, -0.11, -0.05, 0.02], "600 K": [-0.38, -0.26, -0.14, -0.01], "900 K": [-0.61, -0.43, -0.25, -0.06]}, "conductivity_mass_in_electron_masses": {"300 K": [2.9, 2.9, 2.9, 2.9], "600 K": [3.0, 3.0, 3.0, 3.1], "900 K": [3.2, 3.2, 3.2, 3.2]}, "seebeck_mass_in_electron_masses": {"300 K": [7.4, 7.4, 7.3, 6.6], "600 K": [6.0, 6.0, 6.0, 5.7], "900 K": [5.6, 5.7, 5.6, 5.6]}, "highest_power_factor_over_relaxation_time_1e10_W_per_m_K2_s": {"300 K": 24, "600 K": 45, "900 K": 62}, "doping_at_that_power_factor_per_cm3": {"300 K": 9e+20, "600 K": 1e+21, "900 K": 1e+21}, "seebeck_coefficient_at_that_power_factor_microvolt_per_K": {"300 K": 171, "600 K": 221, "900 K": 266}, "gap_of_these_bands_eV": 2.66}, "structure": {"cell": {"a": 2.849, "c": 12.951}, "sites": [["Co", "3a", 0, 0, 0], ["O", "6c", 0, 0, 0.4074], ["H", "3b", 0, 0, 0.5]], "relaxed_in": "r²SCAN+U (U = 2.3 eV on Co)", "starting_structure": "a calculated one from the Materials Project"}, "ground_state": {"method": "r²SCAN+U", "program": "dft", "energy_above_hull_meV_per_atom": 8, "magnetic_order": "none"}, "notes_on_the_results": {"notes": ["The bands have a gap of 2.66 eV, against a gap of 2.66 eV without spin–orbit coupling.", "Within 0.3 eV of their top, the valence bands have maxima at a point near k = (0.01, 0.15, 1.36) (one valley). Here k is in the reciprocal axes of the conventional cell. Valleys with a barrier of under 15 meV between them count as one.", "The highest power factor is sought among the dopings of 10¹⁷ to 10²¹ per cm³ that give the coefficient the carriers' own sign, and leave the Fermi level within 0.5 eV of the gap. At 600 and 900 K it is still rising at one of those limits.", "The remaining notes are on the crystal's structure and ground state.", "The crystal lies 8 meV per atom above another structure of this formula, one from our own calculations in space group P2_1/m."]}, "run_times": {"this_property": ["r²SCAN+U+SOC single point with band energies, 2 runs (4 atoms, 320 k-points): 10 s (bands at 132 k-points) and 16 s (bands at 215 k-points) on 4 vCPUs (AMD EPYC).", "BoltzTraP2, band interpolation and Boltzmann transport (4 atoms, 5 bands, 307 irreducible k-points): 11 s on 4 vCPUs (AMD EPYC).", "BoltzTraP2, band interpolation and search for valleys (4 atoms, 5 bands, 307 irreducible k-points): 4 s on 4 vCPUs (AMD EPYC).", "Together these used 2.7 vCPU-minutes."]}}